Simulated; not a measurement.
{"formula": "YSe3O9", "space_group": "Cc", "property": "Bader charges", "method": {"name": "r²SCAN, with Bader's analysis of the density", "program": "our DFT code", "known_error": "In our tests on over 100 crystals, our DFT code's and VASP's mean charges of an element differed by 0.01 e in the median, and by about 0.3 e at most, in perchlorates, where our DFT code's match a calculation with all the electrons."}, "notes": ["Sites are numbered by element in the order of the structure's list, and are given only where an element's atoms differ by 0.05 e or more.", "A Bader charge is not an oxidation state: in a salt it's usually smaller, and in an alloy it also counts how the atoms share the space.", "Our own script averages the atoms' charges, and gives any maximum of the density on a bond between two like atoms of a non-metal or metalloid to those atoms.", "The remaining notes are on the crystal's structure and ground state.", "r²SCAN can choose the wrong magnetic order, or give one to a crystal that really has none."], "caution": "The crystal's structure or ground state is in some doubt; see the notes after the results.", "structure": {"cell": {"a": 13.931, "b": 8.321, "c": 10.013, "beta": 126.84}, "sites": [["Y", "4a", 0, 0.236, 0], ["Se", "4a", 0.1406, 0.1256, 0.7893], ["Se", "4a", 0.2426, 0.4697, 0.7497], ["Se", "4a", 0.335, 0.0338, 0.6306], ["O", "4a", 0.0634, 0.1111, 0.8642], ["O", "4a", 0.131, 0.0564, 0.21], ["O", "4a", 0.1558, 0.3962, 0.8021], ["O", "4a", 0.1734, 0.3682, 0.1382], ["O", "4a", 0.2599, 0.3333, 0.652], ["O", "4a", 0.2908, 0.1248, 0.9645], ["O", "4a", 0.3706, 0.4691, 0.421], ["O", "4a", 0.4139, 0.0881, 0.292], ["O", "4a", 0.4351, 0.1292, 0.6224]], "relaxed_in": "r²SCAN", "starting_structure": "a calculated one from the Alexandria database"}, "values": {"mean_charges_e": {"Y": 2.38, "Se": 2.48, "O": -1.09}, "charges_of_unlike_sites_e": {"Se1": 2.32, "Se2": 2.98, "Se3": 2.14, "O1": -1.13, "O2": -1.07, "O3": -0.9, "O4": -1.16, "O5": -1.07, "O6": -1.01, "O7": -1.17, "O8": -1.16, "O9": -1.16}, "mean_basin_volumes_Å3": {"Y": 13.0, "Se": 12.6, "O": 17.9}}, "ground_state": {"method": "r²SCAN", "program": "our DFT code", "energy_above_hull_meV_per_atom": 127, "magnetic_order": "ferromagnetic", "kind_of_order_is_decided_in_this_method": false}, "notes_on_the_results": {"notes": ["The basins leave out 9% of the cell, where the density is under 0.001 electrons per bohr³.", "The remaining notes are on the crystal's structure and ground state.", "The magnetic order is undecided, since the lowest states are too close to rank with confidence.", "The gap depends on the order: in r²SCAN and on the same k-points, another state, with opposed spins and no net moment, has a gap that is 0.07 eV wider.", "Where a spin is spread over several atoms, as here, the gap in r²SCAN was typically about half of HSE06's in our tests."]}, "run_times": {"this_property": ["Our DFT code, r²SCAN single point with Bader charges (26 atoms, 96 k-points, spin-polarised): 63 s on 16 vCPUs (AMD EPYC)."]}}